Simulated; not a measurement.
{"formula": "LaEuPt2Ge4", "space_group": "Amm2", "property": "Bader charges", "method": {"name": "r²SCAN, with Bader's analysis of the density", "program": "our DFT code", "known_error": "In our tests on over 100 crystals, our DFT code's and VASP's mean charges of an element differed by 0.01 e in the median, and by about 0.3 e at most, in perchlorates, where our DFT code's match a calculation with all the electrons."}, "notes": ["Sites are numbered by element in the order of the structure's list, and are given only where an element's atoms differ by 0.05 e or more.", "A Bader charge is not an oxidation state: in a salt it's usually smaller, and in an alloy it also counts how the atoms share the space.", "Our own script averages the atoms' charges, and gives any maximum of the density on a bond between two like atoms of a non-metal or metalloid to those atoms.", "Electrons between the atoms, as in an electride, count as an atom's unless the density has a maximum there.", "The values leave out spin–orbit coupling.", "The remaining notes are on the crystal's structure and ground state.", "r²SCAN puts Eu's filled 4f levels too high, which narrows the gap of a compound of divalent Eu or closes it, and its volume can be 5% too small.", "r²SCAN can choose the wrong magnetic order in a metal."], "values": {"mean_charges_e": {"La": 1.59, "Eu": 1.41, "Pt": -1.26, "Ge": -0.12}, "charges_of_unlike_sites_e": {"Pt1": -1.23, "Pt2": -1.28, "Ge1": 0.3, "Ge2": -0.54, "Ge3": -0.54, "Ge4": 0.3}, "mean_basin_volumes_Å3": {"La": 22.2, "Eu": 19.8, "Pt": 23.5, "Ge": 19.8}}, "structure": {"cell": {"a": 4.404, "b": 4.415, "c": 17.302}, "sites": [["La", "2a", 0, 0, 0], ["Eu", "2b", 0.5, 0, 0.2166], ["Pt", "2a", 0, 0, 0.7884], ["Pt", "2b", 0.5, 0, 0.4299], ["Ge", "2a", 0, 0, 0.3583], ["Ge", "2a", 0, 0, 0.6465], ["Ge", "2b", 0.5, 0, 0.5725], ["Ge", "2b", 0.5, 0, 0.8576]], "relaxed_in": "r²SCAN", "starting_structure": "a calculated one from the Open Quantum Materials Database"}, "ground_state": {"method": "r²SCAN", "program": "our DFT code", "energy_above_hull_meV_per_atom": 0, "magnetic_order": "antiferromagnetic"}, "run_times": {"this_property": ["Our DFT code, r²SCAN single point with Bader charges (16 atoms, 288 k-points, spin-polarised): 2.0 min on 16 vCPUs (Intel Xeon)."]}}